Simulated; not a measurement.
{"formula": "CuB2O4", "space_group": "I-42d", "property": "surface energy and band edges", "of": {"face": "(1 0 1)", "terminations": ["Cu (out of CuO), with O at 0.65 Å beneath it as cut", "O, with O (out of CuO) at 0.14 Å and B at 0.41 Å beneath it as cut"]}, "method": {"name": "r²SCAN on a slab", "program": "dft"}, "notes": ["The cut isn't flat, but goes round some atoms.", "The cut breaks 6.8 Cu–O (1.90 to 1.98 Å) and 5.4 B–O (1.45 to 1.48 Å) bonds per nm², for the two new faces together.", "The slab's two sides differ, so its energy and stress are their means, and any pair of numbers is in the order of the terminations.", "The slab is bare and stoichiometric. A learned potential (PET-OMat) chose its cut.", "The remaining notes are on the crystal's structure and ground state.", "r²SCAN can choose the wrong magnetic order, or give one to a crystal that really has none."], "caution": "Some of these results are doubtful; see the notes after them.", "values": {"mean_surface_energy_J_per_m2": null, "ionisation_energy_eV": null, "electron_affinity_eV": null}, "structure": {"cell": {"a": 11.483, "c": 5.626}, "sites": [["Cu", "4a", 0, 0, 0], ["Cu", "8d", 0.4182, 0.25, 0.125], ["B", "8d", 0.9995, 0.25, 0.125], ["B", "16e", 0.1477, 0.6851, 0.4473], ["O", "8d", 0.2528, 0.25, 0.125], ["O", "8d", 0.5837, 0.25, 0.125], ["O", "16e", 0.0697, 0.6588, 0.2448], ["O", "16e", 0.074, 0.1879, 0.2979]], "relaxed_in": "r²SCAN", "starting_structure": "a measured one from the Crystallography Open Database", "slab": {"atoms": 168, "thickness_A": 20.2, "surface_cell": {"a": 8.59, "b": 8.59, "gamma": 83.8}}}, "ground_state": {"method": "r²SCAN", "program": "dft", "energy_above_hull_meV_per_atom": 0, "magnetic_order": "ferrimagnetic", "kind_of_order_is_decided_in_this_method": false}, "notes_on_the_results": {"notes": ["As cut, the slab has an electric field inside, from a polar cut or from charge that passes between its sides, and it wasn't relaxed. Another termination of this face needn't have one. Such a field tilts a slab's levels, and makes its energy depend on its thickness. So its figures are unreliable, and none is given as a value.", "The remaining notes are on the crystal's structure and ground state.", "The magnetic order is undecided, since the lowest states are too close to rank with confidence.", "The gap depends on the order: in r²SCAN and on the same k-points, another state, with opposed spins and no net moment, has a gap that is 0.13 eV wider.", "Without a U, the gap in r²SCAN of a compound with moments on an open d shell can be several times too narrow."], "on_the_method": {"known_error": "None applies, since it gives no value."}}, "run_times": {"this_property": ["The learned potential PET-OMat, first guess at the structure, which DFT may not use (42 atoms): 15 s on 4 vCPUs (AMD EPYC).", "The learned potential PET-OMat, screening and relaxations of candidate slabs, 9 runs: from 9 s (at most 96 atoms) to 9.4 min (at most 200 atoms, 8 faces) on 16 vCPUs (AMD EPYC), summing to 29 min.", "r²SCAN single point, 20 runs (spin-polarised): from 24 s (42 atoms, 32 k-points) to 8.1 min (210 atoms, 8 k-points, cell with vacuum) on 16 vCPUs (AMD EPYC), summing to 72 min.", "r²SCAN single point, 5 runs (spin-polarised, cell with vacuum): from 11 min to 27 min (both of those: 252 atoms, 25 k-points) on 32 vCPUs, summing to 76 min.", "r²SCAN relaxation in a fixed cell, 2 runs (spin-polarised, cell with vacuum, 5 steps): 56 s (84 atoms, 6 k-points) and 2.8 min (126 atoms, 12 k-points) on 16 vCPUs (AMD EPYC).", "r²SCAN single point with band energies, 2 runs (spin-polarised): 13 s (42 atoms, 24 k-points, bands at 1 k-point) and 6.4 min (126 atoms, 20 k-points, bands at 29 k-points, cell with vacuum) on 16 vCPUs (AMD EPYC).", "HSE06 single point with band energies (42 atoms, 24 k-points, bands at 3 k-points, spin-polarised): 3.0 min on 16 vCPUs (AMD EPYC).", "HSE06 single point (84 atoms, 6 k-points, spin-polarised, cell with vacuum): 4.2 min on 16 vCPUs (AMD EPYC).", "Together these used 72 vCPU-hours.", "These runs were for 7 cuts of its faces together."]}}